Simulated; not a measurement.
{"formula": "Cs5Au4F", "space_group": "I4", "property": "Bader charges", "method": {"name": "r²SCAN, with Bader's analysis of the density", "program": "our DFT code", "known_error": "In our tests on over 100 crystals, our DFT code's and VASP's mean charges of an element differed by 0.01 e in the median, and by about 0.3 e at most, in perchlorates, where our DFT code's match a calculation with all the electrons."}, "notes": ["A Bader charge is not an oxidation state: in a salt it's usually smaller, and in an alloy it also counts how the atoms share the space.", "Our own script averages the atoms' charges, and gives any maximum of the density on a bond between two like atoms of a non-metal or metalloid to those atoms.", "The values leave out spin–orbit coupling.", "The remaining notes are on the crystal's structure and ground state.", "In an intermetallic compound, boride, carbide or silicide of a transition metal, the gap in r²SCAN can be too wide as well as too narrow."], "values": {"mean_charges_e": {"Cs": 0.8, "Au": -0.78, "F": -0.89}, "mean_basin_volumes_Å3": {"Cs": 39.8, "Au": 51.0, "F": 21.2}}, "structure": {"cell": {"a": 10.978, "c": 7.171}, "sites": [["Cs", "2a", 0, 0, 0], ["Cs", "8c", 0.0909, 0.2629, 0.4468], ["Au", "8c", 0.0846, 0.3064, 0.9447], ["F", "2a", 0, 0, 0.4025]], "relaxed_in": "r²SCAN", "starting_structure": "a calculated one from the Alexandria database"}, "ground_state": {"method": "r²SCAN", "program": "our DFT code", "energy_above_hull_meV_per_atom": 79, "magnetic_order": "none"}, "run_times": {"this_property": ["Our DFT code, r²SCAN single point with Bader charges (10 atoms, 96 k-points): 34 s on 4 vCPUs (Intel Xeon)."]}}